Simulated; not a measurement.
{"formula": "MoCr2Si6", "space_group": "C222", "property": "refractive index and optical absorption", "method": {"name": "r²SCAN by independent particles, moved to HSE06's gap, without excitons, local fields, phonons or spin–orbit coupling", "program": "dft"}, "notes": ["The onsets share the error of HSE06's gap. In our tests on eight compounds of Cr, Fe, Co or Ni without moments, HSE06's gap was always wider than the measured one, by 0.5 to 2.3 eV, about as much as it lay above plain r²SCAN's.", "Coordinates of k are in the reciprocal axes of the conventional cell.", "The remaining notes are on the crystal's structure and ground state.", "r²SCAN puts the magnetic metals Cr, Fe and Co too low in energy beside many of their compounds, so one that has been made can seem unstable, most of all where that element is among its competing phases.", "In an intermetallic compound, boride, carbide or silicide of a transition metal, the gap in r²SCAN can be too wide as well as too narrow."], "caution": "Some of these results are doubtful; see the notes after them.", "structure": {"cell": {"a": 4.468, "b": 7.693, "c": 6.399}, "sites": [["Mo", "2a", 0, 0, 0], ["Cr", "4k", 0.25, 0.25, 0.6649], ["Si", "4g", 0, 0.3335, 0], ["Si", "8l", 0.2442, 0.4154, 0.3392]], "relaxed_in": "r²SCAN", "starting_structure": "a calculated one from the Alexandria database"}, "values": {"refractive_index_at_long_wavelengths": 4.67, "electronic_permittivity": 21.8, "refractive_index_at_589_nm": 6.45, "refractive_index_at_589_nm_by_polarisation": {"along a": 6.9, "along b": 7.13, "along c": 5.15}, "birefringence_at_long_wavelengths": 0.278, "birefringence_at_589_nm": 1.986, "abbe_number": null, "onset_of_direct_absorption_at_1_per_μm_eV": 1.54, "onset_above_band_gap_eV": 0.43, "onset_of_direct_absorption_at_10_per_μm_eV": 1.77, "direct_absorption_at_589_nm_per_μm": 24, "efficiency_of_an_ideal_solar_cell_0.5_μm_thick_by_direct_absorption_percent": 21.3}, "ground_state": {"method": "r²SCAN", "program": "dft", "energy_above_hull_meV_per_atom": 48, "magnetic_order": "none"}, "notes_on_the_results": {"notes": ["The shift to HSE06's gap, of 0.68 eV, is probably set by d or f levels. It would then be false for the other transitions, and this spectrum far from the real one.", "Every transition is moved up by 0.68 eV, which makes the least direct gap 1.34 eV, as in HSE06. The band gap in HSE06 is 1.11 eV, and without phonons nothing is absorbed between the two.", "The transition across r²SCAN's least direct gap, at the zone-boundary point k = (0.5, 0.5, 0.5), is forbidden or nearly so: its Kane energy 2|p|²/m is under 0.01 eV. No transition at that point up to 3.0 eV higher has a mean Kane energy of 1 eV.", "Some polarisation reaches 1 per μm at 1.52 eV, and at 1.61 eV all of them do, a spread of 0.10 eV. By axis, it is first reached at 1.52 eV along a, 1.55 eV along b and 1.61 eV along c.", "Up to 8 eV, the mean ε₂, smoothed, has peaks of 29 at 2.3 eV and 26 at 5.8 eV.", "Light of 589 nm lies above the direct gap, so the index there is the real part of a complex one, which we haven't tested and which can change fast with the wavelength. The mean index doesn't rise from 656 nm to 486, where it is 6.02 and 4.58, so it has no Abbe number.", "Sunlight (AM1.5G) offers 44.1 mA/cm² above the band gap of 1.11 eV, of which a film 500 nm thick on a mirror, with no reflection at its front, absorbs 28.7 by direct transitions. With only the radiative loss of a perfect absorber with that gap, a film's efficiency would be 21.3%. That is as uncertain as the absorption near the edge.", "The shift exceeds the gap that it corrects, so the strength of the absorption near the edge is uncertain."], "on_the_method": {"known_error": "In our test on pyrite, in which so large a shift was set by d levels, this method put the edge of absorption over 1 eV too high."}}, "run_times": {"this_property": ["HSE06 single point with band energies (9 atoms, 180 k-points, bands at 4 k-points): 35 s on 16 vCPUs (AMD EPYC).", "r²SCAN single point with independent-particle optics, 2 runs (9 atoms, 288 k-points): 19 s (1 k-point for the optics, 27 empty bands) and 2.9 min (41 empty bands) on 4 vCPUs (AMD EPYC).", "Together these used 22 vCPU-minutes."]}}